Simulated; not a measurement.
{"formula": "Ac2TlIn", "space_group": "Fm-3m", "property": "relaxed structure and formation energy", "method": {"name": "r²SCAN", "program": "our DFT code", "known_error": "On alloys and other crystals with few anions or none in our tests, it missed measured formation enthalpies by 0.05 eV per atom and volumes by 1.5% on average."}, "notes": ["A learned potential took the relaxation's first steps, and DFT finished it. No distortion of lower symmetry was looked for, except any that an order of spins or orbitals brings, so the crystal may be unstable against one.", "The values with spin–orbit coupling rest on a further run, with no atom moved. All the others leave it out. In our tests on six compounds, our DFT code and VASP differed by 0.01 eV per atom on average in the coupling's effect on the formation energy.", "The hull is built from a list of measured and predicted phases of these elements, in the same method. Most of those were relaxed by a learned potential and then loosely by DFT, which in a few left the potential's cell as it was.", "Without spin–orbit coupling, which lowers free atoms of Tl, Pb, Bi and Po, the cohesive energy is too high.", "The states at the Fermi level are averaged over about 0.1 eV.", "The formation energy is relative to fcc Ac, hcp Tl and tetragonal In.", "Our list of phases has no other structure of this formula, so none was compared.", "The relaxed crystal is itself among the listed phases, one from the Materials Project.", "Actinium has no stable isotope, so this crystal is radioactive."], "structure": {"cell": {"a": 8.239}, "sites": [["Ac", "8c", 0.25, 0.25, 0.25], ["Tl", "4a", 0, 0, 0], ["In", "4b", 0.5, 0.5, 0.5]], "relaxed_in": "r²SCAN", "before_relaxation": {"source": "a calculated one from the Materials Project", "space_group": "Fm-3m", "cell": {"a": 8.237}, "sites": [["Ac", "8c", 0.25, 0.25, 0.25], ["Tl", "4a", 0, 0, 0], ["In", "4b", 0.5, 0.5, 0.5]]}}, "values": {"formation_energy_eV_per_atom": -0.514, "energy_above_hull_meV_per_atom": 44, "cohesive_energy_eV_per_atom": 3.4, "band_gap_eV": 0.0, "states_at_fermi_level_per_eV_per_atom": 0.66, "unenhanced_sommerfeld_coefficient_mJ_per_K2_per_mol_of_atoms": 1.56, "density_g_per_cm3": 9.18, "volume_Å3_per_atom": 34.95, "magnetic_order": "none", "formation_energy_with_spin_orbit_eV_per_atom": -0.543, "band_gap_with_spin_orbit_eV": 0.0, "states_at_fermi_level_with_spin_orbit_per_eV_per_atom": 0.69, "dimensions_of_bonding": 3, "is_polar": false, "nearest_neighbours_Å": {"Ac–In": 3.57, "Ac–Tl": 3.57}, "neighbours": {"Ac": "4 In at 3.57 Å, 4 Tl at 3.57 Å and 6 Ac at 4.12 Å", "Tl": "8 Ac at 3.57 Å [cube]", "In": "8 Ac at 3.57 Å [cube]"}, "lowest_mixture_of_other_formulas": [{"formula": "Ac4Tl3In", "space_group": "Pmm2", "share_of_atoms": 0.5, "formation_energy_eV_per_atom": -0.533, "structure_is_from": "Alexandria"}, {"formula": "Ac4TlIn3", "space_group": "Pmm2", "share_of_atoms": 0.5, "formation_energy_eV_per_atom": -0.585, "structure_is_from": "Alexandria"}], "energy_above_that_mixture_meV_per_atom": 44}, "notes_on_the_results": {"notes": ["No lower state came from starting with parallel or opposed spins. The first, coarse run had moments, which died in the relaxation."]}, "run_times": {"relaxation_and_ground_state": ["The learned potential PET-MAD, first guess at the structure, which DFT may not use (4 atoms): 15 s on 4 vCPUs (AMD EPYC).", "Our DFT code, r²SCAN single point, 8 runs: from 4 s (4 atoms, 6×6×6 k-mesh, light settings) to 1.9 min (8 atoms, 108 k-points, spin-polarised, light settings) on 4 vCPUs (Intel Xeon), summing to 4.5 min.", "Our DFT code, r²SCAN relaxation, 2 runs (4 atoms, 7×7×7 k-mesh, spin-polarised, 4 steps): 57 to 62 s each on 4 vCPUs (Intel Xeon).", "Our DFT code, r²SCAN relaxation (4 atoms, 12×12×12 k-mesh, 2 steps): 11 s on 16 vCPUs (Intel Xeon).", "Our DFT code, r²SCAN single point with band energies (4 atoms, 7×7×7 k-mesh, bands at 68 k-points): 15 s on 4 vCPUs (Intel Xeon).", "Our DFT code, r²SCAN single point with density of states (4 atoms, 1,024 k-points): 17 s on 4 vCPUs (Intel Xeon).", "Our DFT code, r²SCAN+SOC single point with density of states (4 atoms, 1,024 k-points): 39 s on 16 vCPUs (Intel Xeon).", "Together these used 42 vCPU-minutes."]}}